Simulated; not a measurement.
{"formula": "Eu2MgTcO6", "space_group": "C2/m", "property": "relaxed structure and formation energy", "method": {"name": "r²SCAN", "program": "dft", "known_error": "On oxides and halides in our tests, it missed measured formation enthalpies by 0.07 eV per atom and volumes by 1% on average. Its competing phases and elements may have used any of our builds. Put on one zero, their energies agreed within 0.13 meV per atom in nine of ten, but about one magnetic run in fifty ended in another state."}, "notes": ["A learned potential took the relaxation's first steps, and DFT finished it. No distortion of lower symmetry was looked for, except any that an order of spins or orbitals brings, so the crystal may be unstable against one.", "The hull is built from a list of measured and predicted phases of these elements, in the same method. Most of those were relaxed by a learned potential and then loosely by DFT, which in a few left the potential's cell as it was.", "In our tests the cohesive energies of 22 transition metals missed by 0.4 eV per atom on average, and a compound carries its elements' errors in proportion.", "The density takes Tc's mass number as 98.", "A label such as O1 counts that element's sites, in the structure's order.", "Our list of phases has no other structure of this formula, so none was compared.", "r²SCAN can make the volume of a compound of divalent Eu 5% too small. It also binds trivalent Eu too weakly, by about 0.6 eV for each Eu atom beyond its usual error, in our test against measurement.", "Technetium has no stable isotope, so this crystal is radioactive.", "r²SCAN can give a metal moments that are too large, or that the real one lacks, and can choose the wrong order."], "caution": "Some of these results are doubtful; see the notes after them.", "values": {"formation_energy_eV_per_atom": -2.745, "energy_above_hull_meV_per_atom": 0, "cohesive_energy_eV_per_atom": 5.68, "band_gap_eV": 0.0, "states_at_fermi_level_per_eV_per_atom": 0.8, "unenhanced_sommerfeld_coefficient_mJ_per_K2_per_mol_of_atoms": 1.88, "density_g_per_cm3": 7.27, "volume_Å3_per_atom": 11.93, "magnetic_order": "ferromagnetic", "kind_of_order_is_decided_in_this_method": true, "net_moment_μB_per_formula_unit": 15.0, "dimensions_of_bonding": 3, "is_polar": false, "nearest_neighbours_Å": {"Tc–O": 1.96, "Mg–O": 2.03, "Eu–O": 2.37}, "neighbours": {"Eu": "12 O (5 at 2.37 to 2.46 and 7 at 2.81 to 3.22 Å) [distorted EuO₁₂ cuboctahedron]", "Mg": "6 O (4 at 2.03 and 2 at 2.06 Å) [MgO₆ octahedron, angles 86 to 94°]", "Tc": "6 O at 1.96 Å [TcO₆ octahedron]", "O1": "1 Tc at 1.96 Å, 1 Mg at 2.06 Å and 3 Eu (1 at 2.37 and 2 at 2.81 Å)", "O2": "1 Tc at 1.96 Å, 1 Mg at 2.03 Å and 4 Eu (2 at 2.44 to 2.46 and 2 at 3.07 to 3.12 Å)"}, "shortest_distances_of_other_pairs_Å": {"Eu–Tc": 3.33, "Eu–Mg": 3.34, "Eu–Eu": 3.8, "Mg–Tc": 3.89}, "lowest_mixture_of_other_formulas": [{"formula": "Eu2Tc2O7", "space_group": "Fd-3m", "share_of_atoms": 0.55, "formation_energy_eV_per_atom": -2.455, "structure_is_by_analogy": true}, {"formula": "Eu2O3", "space_group": "Ia-3", "share_of_atoms": 0.25, "formation_energy_eV_per_atom": -3.137}, {"formula": "MgO", "space_group": "Fm-3m", "share_of_atoms": 0.2, "formation_energy_eV_per_atom": -2.973, "structure_is_from": "the Materials Project"}], "energy_above_that_mixture_meV_per_atom": -16}, "structure": {"cell": {"a": 9.549, "b": 5.489, "c": 5.578, "beta": 125.34}, "sites": [["Eu", "4i", 0.2484, 0, 0.7338], ["Mg", "2a", 0, 0, 0], ["Tc", "2d", 0, 0.5, 0.5], ["O", "4i", 0.2572, 0, 0.1662], ["O", "8j", 0.0515, 0.2526, 0.3077]], "relaxed_in": "r²SCAN", "before_relaxation": {"source": "a calculated one from the Open Quantum Materials Database", "space_group": "I4/m", "cell": {"a": 5.398, "c": 7.868}, "sites": [["Eu", "4d", 0, 0.5, 0.25], ["Mg", "2a", 0, 0, 0], ["Tc", "2b", 0, 0, 0.5], ["O", "4e", 0, 0, 0.2551], ["O", "8h", 0.2009, 0.3111, 0]]}}, "notes_on_the_results": {"notes": ["The states at the Fermi level are averaged over about 0.1 eV. Its bands overlap so little that this average may be what gives it most of them, so they and the Sommerfeld coefficient are only rough.", "The crystal's relaxation began in space group I4/m with 10 atoms in the primitive cell, and didn't keep that symmetry.", "Through its 12 O, Eu shares faces with 6 Eu, 4 Mg and 4 Tc, and corners with 12 Eu. Through its 6 O, Mg shares faces with 8 Eu, and corners with 6 Tc. Through its 6 O, Tc shares faces with 8 Eu, and corners with 6 Mg.", "The formation energy is relative to distorted bcc Eu (antiferromagnetic in r²SCAN), hcp Mg, hcp Tc and O₂ molecules.", "Its Eu has a moment of about 6 μB, which marks it as trivalent, or nearly so. The real trivalent ion has no moment in its ground state, since its orbital moment, which is left out here, cancels its spin. r²SCAN also puts its one empty majority-spin 4f level at or just above the Fermi level, which closes any real gap or makes it far too narrow.", "It has no gap, as the valence and conduction bands overlap, by at least 0.07 eV. r²SCAN puts europium's filled 4f states too high, which often closes a gap, and then makes its magnetic order unreliable. In that functional the crystal's electrons nearly fill whole bands, so the real one may well be a semiconductor."]}, "run_times": {"relaxation_and_ground_state": ["The learned potential PET-OMat, first guess at the structure, which DFT may not use (10 atoms): 8 s on 4 vCPUs (AMD EPYC).", "r²SCAN single point, 7 runs (10 atoms, spin-polarised): from 21 s (75 k-points) to 60 s (144 k-points, light settings) on 4 vCPUs (Intel Xeon), summing to 4.9 min.", "r²SCAN single point, 2 runs (10 atoms, spin-polarised): 25 s (9×9×9 k-mesh) and 38 s (10×10×10 k-mesh) on 16 vCPUs (Intel Xeon).", "r²SCAN relaxation (10 atoms, 300 k-points, spin-polarised, 7 steps): 52 s on 16 vCPUs (Intel Xeon).", "r²SCAN single point, 11 runs (spin-polarised): from 10 s (20 atoms, 72 k-points, light settings) to 39 s (10 atoms, 9×9×9 k-mesh) on 16 vCPUs (Intel Xeon), summing to 3.4 min.", "r²SCAN single point, 5 runs (spin-polarised, light settings): from 14 s to 22 s (both of those: 10 atoms, 5×5×5 k-mesh) on 4 vCPUs (Intel Xeon), summing to 99 s.", "r²SCAN relaxation, 7 runs (spin-polarised): from 53 s (20 atoms, 150 k-points, 6 steps) to 2.8 min (20 atoms, 500 k-points, 2 steps) on 16 vCPUs (Intel Xeon), summing to 11 min.", "r²SCAN single point with band energies, 3 runs (10 atoms, 9×9×9 k-mesh, spin-polarised): from 37 s (bands at 29 k-points) to 61 s (bands at 434 k-points) on 16 vCPUs (Intel Xeon), summing to 2.5 min.", "Together these used 5.4 vCPU-hours."]}}